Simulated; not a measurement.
{"formula": "Pt2Si", "space_group": "I4/mmm", "property": "relaxed structure and ground state", "method": {"name": "PBE0", "program": "dft", "in_general": "The crystal is relaxed with density functional theory in a plane-wave PAW code, using PBE0, a hybrid functional with a quarter of exact exchange, with spin. DFT starts from a learned potential's guess (PET-MAD or PET-OMat) where that lies near the starting structure, and from the starting structure too where the guess goes far. A few collinear magnetic orders are tried wherever a moment survives, and the relaxation keeps the starting symmetry unless such an order lowers it. All this is at 0 K, for perfectly ordered crystals, without zero-point energy, spin–orbit coupling, a Hubbard U or long-range dispersion forces. Here r²SCAN relaxes each crystal first and searches its magnetic orders. PBE0 then relaxes it again on a coarser k-mesh, and its energy is corrected to the usual mesh by the change that r²SCAN shows between the two. In HSE06, where we tested it, that leaves an error of about 2 meV per atom in an insulator, and up to 20 in a metal. Where both functionals give a crystal no moments and a gap of over 0.15 eV, and r²SCAN shows that the coarser mesh displaces its structure, that is corrected in the same way."}, "notes": ["PBE0 began from r²SCAN's result, and ran on a coarser k-mesh. Its energy is corrected to the usual mesh by the change that r²SCAN shows between the two, which in a metal leaves it uncertain by 5 to 20 meV per atom."], "structure": {"cell": {"a": 3.949, "c": 5.886}, "sites": [["Pt", "4d", 0, 0.5, 0.25], ["Si", "2a", 0, 0, 0]], "relaxed_in": "PBE0", "starting_structure": "a measured one from the Crystallography Open Database", "before_relaxation": {"space_group": "I4/mmm", "cell": {"a": 3.948, "c": 5.963}, "sites": [["Pt", "4d", 0, 0.5, 0.25], ["Si", "2a", 0, 0, 0]]}}, "values": {"volume_Å3_per_atom": 15.3, "density_g_per_cm3": 15.14, "formation_energy_eV_per_atom": -0.849, "band_gap_eV": 0.0, "magnetic_order": "none"}, "measured": ["Measured at an unlisted temperature: a = 3.948 Å and c = 5.963 Å (Zeitschrift für Metallkunde 69, 524, 1978; COD 1539010). The relaxed volume is 1.2% smaller."], "notes_on_the_results": {"notes": ["Relaxed Pt₂Si: space group I4/mmm, 3 atoms in the primitive cell, 15.30 Å³ per atom, 15.14 g/cm³", "Neighbours: Pt has 4 Si at 2.46 Å and 6 Pt (4 at 2.79 and 2 at 2.94 Å). Si has 8 Pt at 2.46 Å [cube]. The shortest Si–Si distance is 3.95 Å.", "Formation energy: −0.849 eV per atom, from fcc Pt (space group Fm-3m, ferromagnetic in the lowest state that our search found in PBE0, unlike the real metal) and Si (space group Fd-3m).", "Magnetism: no moments. No lower state with moments came from a search in r²SCAN, or from a start with high spins in PBE0.", "r²SCAN had relaxed the crystal to 15.44 Å³ per atom.", "Band gap (PBE0): none, so it is a metal."]}, "run_times": {"this_calculation": ["r²SCAN single point, 6 runs (3 atoms): from 3 s (8×8×8 k-mesh) to 6 s (17×17×17 k-mesh) on 4 vCPUs (AMD EPYC), summing to 29 s.", "r²SCAN relaxation (3 atoms, 800 k-points, 7 steps): 8 s on 4 vCPUs (AMD EPYC).", "r²SCAN relaxation (3 atoms, 17×17×17 k-mesh, 6 steps): 7 s on 16 vCPUs (AMD EPYC).", "PBE0 single point, 3 runs (3 atoms, 8×8×8 k-mesh): from 25 s to 31 s (spin-polarised) on 16 vCPUs (AMD EPYC), summing to 85 s.", "PBE0 relaxation (3 atoms, 8×8×8 k-mesh, 5 steps): 69 s on 16 vCPUs (AMD EPYC).", "Together these used 45 vCPU-minutes."]}}